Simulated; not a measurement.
{"formula": "Rb3YBi2S6", "space_group": "C2/m", "property": "spin–orbit splittings at the band edges", "method": {"name": "r²SCAN with spin–orbit coupling", "program": "dft", "known_error": "In our tests on 11 semiconductors with no atom heavier than tellurium, r²SCAN's split-off energies were typically 5% under the measured ones (in Carrier and Wei, arXiv:cond-mat/0403409), while its gaps are usually too narrow, and its spin splittings have had only one test against measurement (Sakano et al., arXiv:1205.3005)."}, "notes": ["The bands, and so the gap, were made self-consistent with spin–orbit coupling, with no atom moved.", "The crystal has an inversion, which with time reversal keeps every level twofold, so no band's spins are split.", "Coordinates of k are in the reciprocal axes of the conventional cell.", "The remaining notes are on the crystal's structure and ground state.", "Without spin–orbit coupling, the gap in r²SCAN+rVV10 of a compound of Pb, Bi or Po can be far wider than the real one, as it is in PbTe and Bi₂Te₃.", "With spin–orbit coupling a gap in r²SCAN+rVV10 is usually too narrow, so it needn't be nearer the real one than the gap without."], "structure": {"cell": {"a": 7.126, "b": 12.341, "c": 7.976, "beta": 107.34}, "sites": [["Rb", "2a", 0, 0, 0], ["Rb", "4g", 0, 0.3304, 0], ["Y", "2d", 0, 0.5, 0.5], ["Bi", "4h", 0, 0.1664, 0.5], ["S", "4i", 0.2411, 0, 0.7001], ["S", "8j", 0.2291, 0.3372, 0.6989]], "relaxed_in": "r²SCAN+rVV10", "starting_structure": "a calculated one from the Alexandria database"}, "values": {"r²SCAN_gap_without_the_coupling_eV": 2.42, "r²SCAN_gap_with_the_coupling_eV": 1.84, "valence_top_at": "near k = (0.04, 0, −0.29)", "conduction_bottom_at": "zone-boundary point k = (0, 0, 0.5)", "valence_spin_splitting_meV": 0, "valence_spin_splitting_coefficient_α_eV_Å": 0, "conduction_spin_splitting_meV": 0, "conduction_spin_splitting_coefficient_α_eV_Å": 0}, "ground_state": {"method": "r²SCAN+rVV10", "program": "dft", "energy_above_hull_meV_per_atom": 0, "magnetic_order": "none"}, "notes_on_the_results": {"notes": ["Without the coupling, neither edge is a threefold level that lies clear of the other bands, so no split-off energy is given."]}, "run_times": {"this_property": ["r²SCAN single point, 2 runs (12 atoms): 11 s (30 k-points) and 19 s (108 k-points) on 4 vCPUs (Intel Xeon).", "r²SCAN single point with band energies (12 atoms, 30 k-points, bands at 68 k-points): 6 s on 16 vCPUs (AMD EPYC).", "r²SCAN single point with band energies, 2 runs (12 atoms, 30 k-points): 13 s (bands at 32 k-points) and 13 s (bands at 15 k-points) on 4 vCPUs (Intel Xeon).", "r²SCAN+SOC single point with band energies (12 atoms, 30 k-points, with a search for the band edges over many further k-points): 16 s on 16 vCPUs (AMD EPYC).", "Together these used 9.6 vCPU-minutes."]}}